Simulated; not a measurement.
{"formula": "YTaNi2Sn2", "space_group": "Pmn2_1", "property": "relaxed structure and formation energy", "method": {"name": "r²SCAN", "program": "dft", "known_error": "On alloys and other crystals with few anions or none in our tests, it missed measured formation enthalpies by 0.05 eV per atom and volumes by 1.5% on average. Its competing phases and elements may have used any of our builds. Put on one zero, their energies agreed within 0.13 meV per atom in nine of ten, but about one magnetic run in fifty ended in another state."}, "notes": ["A learned potential took the relaxation's first steps, and DFT finished it. No distortion of lower symmetry was looked for, except any that an order of spins or orbitals brings, so the crystal may be unstable against one.", "The values with spin–orbit coupling rest on a further run, with no atom moved. All the others leave it out.", "The hull is built from a list of measured and predicted phases of these elements, in the same method. Most of those were relaxed by a learned potential and then loosely by DFT, which in a few left the potential's cell as it was.", "In our tests the cohesive energies of 22 transition metals missed by 0.4 eV per atom on average, and a compound carries its elements' errors in proportion.", "A label such as Ni1 counts that element's sites, in the structure's order.", "Our list of phases has no other structure of this formula, so none was compared.", "In an intermetallic compound, boride, carbide or silicide of a transition metal, the gap in r²SCAN can be too wide as well as too narrow."], "caution": "Some of these results are doubtful; see the notes after them.", "values": {"formation_energy_eV_per_atom": -0.526, "energy_above_hull_meV_per_atom": 0, "cohesive_energy_eV_per_atom": 5.18, "band_gap_eV": 0.47, "gap_is_direct": false, "least_direct_gap_eV": 0.56, "density_g_per_cm3": 8.92, "volume_Å3_per_atom": 19.38, "magnetic_order": "none", "formation_energy_with_spin_orbit_eV_per_atom": -0.525, "band_gap_with_spin_orbit_eV": 0.43, "least_direct_gap_with_spin_orbit_eV": 0.54, "dimensions_of_bonding": 3, "is_polar": true, "nearest_neighbours_Å": {"Ta–Ni": 2.42, "Ni–Sn": 2.52, "Y–Ni": 2.72}, "neighbours": {"Y": "4 Ni (2 at 2.72, 1 at 2.78 and 1 at 2.88 Å) and 6 Sn at 3.07 to 3.13 Å", "Ta": "4 Ni (1 at 2.42, 1 at 2.58 and 2 at 2.63 Å) and 6 Sn at 3.01 to 3.13 Å", "Ni1": "4 Sn (1 at 2.52, 1 at 2.62 and 2 at 2.66 Å), 3 Ta (1 at 2.58 and 2 at 2.63 Å) and 1 Y at 2.88 Å", "Ni2": "1 Ta at 2.42 Å, 4 Sn (2 at 2.61, 1 at 2.66 and 1 at 2.99 Å) and 3 Y (2 at 2.72 and 1 at 2.78 Å)", "Sn1": "4 Ni (2 at 2.61, 1 at 2.62 and 1 at 2.99 Å), 2 Ta at 3.01 Å and 4 Y (1 at 3.07, 1 at 3.11 and 2 at 3.12 Å)", "Sn2": "4 Ni (1 at 2.52 and 3 at 2.66 Å), 4 Ta (2 at 3.03, 1 at 3.04 and 1 at 3.13 Å) and 2 Y at 3.13 Å"}, "lowest_mixture_of_other_formulas": [{"formula": "YNiSn2", "space_group": "Pnma", "share_of_atoms": 0.667, "formation_energy_eV_per_atom": -0.6, "structure_is_from": "the Materials Project"}, {"formula": "Ta2Ni", "space_group": "I4/mcm", "share_of_atoms": 0.2, "formation_energy_eV_per_atom": -0.253, "structure_is_from": "the Materials Project"}, {"formula": "TaNi3", "space_group": "I4/mmm", "share_of_atoms": 0.133, "formation_energy_eV_per_atom": -0.341, "structure_is_from": "the Materials Project"}], "energy_above_that_mixture_meV_per_atom": -30}, "structure": {"cell": {"a": 4.315, "b": 8.74, "c": 6.166}, "sites": [["Y", "2a", 0, 0.1206, 0], ["Ta", "2a", 0, 0.6229, 0.0101], ["Ni", "2a", 0, 0.3905, 0.2682], ["Ni", "2a", 0, 0.8496, 0.2353], ["Sn", "2a", 0, 0.1373, 0.4966], ["Sn", "2a", 0, 0.6198, 0.5169]], "relaxed_in": "r²SCAN", "before_relaxation": {"source": "a calculated one from the Open Quantum Materials Database", "space_group": "Pmn2_1", "cell": {"a": 4.342, "b": 8.754, "c": 6.194}, "sites": [["Y", "2a", 0, 0.121, 0], ["Ta", "2a", 0, 0.6234, 0.0082], ["Ni", "2a", 0, 0.3895, 0.2662], ["Ni", "2a", 0, 0.8525, 0.2369], ["Sn", "2a", 0, 0.1355, 0.4958], ["Sn", "2a", 0, 0.6203, 0.516]]}}, "notes_on_the_results": {"notes": ["With a gap as narrow as this crystal's, r²SCAN can put the wrong valley lowest, as it does in Ge.", "The formation energy is relative to hcp Y (ferromagnetic in r²SCAN, unlike the real metal; the moments lower that metal by about 40 meV per Y atom), bcc Ta, ferromagnetic fcc Ni and grey Sn.", "No moments survive from a start with parallel spins.", "The band gap is indirect, from Γ to a point near k = (0.48, 0, 0). The least direct gap lies at Γ. Here k is in the reciprocal axes of the conventional cell."]}, "run_times": {"relaxation_and_ground_state": ["The learned potential PET-OMat, first guess at the structure, which DFT may not use (12 atoms): 10 s on 4 vCPUs (AMD EPYC).", "r²SCAN single point, 4 runs (12 atoms): from 13 s (48 k-points) to 35 s (256 k-points) on 4 vCPUs (AMD EPYC), summing to 1.8 min.", "r²SCAN relaxation (12 atoms, 90 k-points, 5 steps): 12 s on 16 vCPUs (AMD EPYC).", "r²SCAN single point with band energies (12 atoms, 96 k-points, bands at 126 k-points): 16 s on 16 vCPUs (AMD EPYC).", "r²SCAN single point with band energies, 4 runs (12 atoms, 96 k-points): from 17 s (bands at 6 k-points) to 27 s (bands at 24 k-points) on 4 vCPUs (AMD EPYC), summing to 88 s.", "r²SCAN+SOC single point with band energies (12 atoms, 48 k-points, bands at 14 k-points): 23 s on 16 vCPUs (AMD EPYC).", "Together these used 27 vCPU-minutes."]}}